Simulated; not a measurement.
{"formula": "LaYMo2O8", "space_group": "I-4", "property": "band gap", "method": {"name": "HSE06, without phonons or spin–orbit coupling", "program": "dft", "known_error": "In our one test on a magnet of a 4d or 5d metal HSE06's gap was about 2 eV wider than the measured one, and in 44 magnetic insulators of 3d metals it missed by 0.7 eV on average."}, "notes": ["Whether the gap is direct is judged in the zone of the magnetic cell, which is twice as large as the crystal's primitive cell and folds its bands.", "An atomic sphere holds only a third to three quarters of a 4d or 5d ion's spin.", "The remaining notes are on the crystal's structure and ground state.", "The gap in r²SCAN+U may be too narrow, but a U on Mo or W can also open a gap in a crystal that is really a metal.", "r²SCAN+U can choose the wrong magnetic order, or give one to a crystal that really has none.", "A U can give moments to a compound with one d electron that really has none, as it does the metal SrVO₃, and VO₂, whose ions really pair."], "caution": "Some of these results are doubtful; see the notes after them.", "structure": {"cell": {"a": 5.304, "c": 11.351}, "sites": [["La", "2a", 0, 0, 0], ["Y", "2c", 0, 0.5, 0.25], ["Mo", "2b", 0, 0, 0.5], ["Mo", "2d", 0, 0.5, 0.75], ["O", "8g", 0.1529, 0.2577, 0.4166], ["O", "8g", 0.1742, 0.7509, 0.8281]], "relaxed_in": "r²SCAN+U (U = 2.7 eV on Mo)", "starting_structure": "a calculated one from the Alexandria database"}, "values": {"band_gap_eV": 1.66, "gap_type": "indirect", "least_direct_gap_eV": 1.8, "sizes_of_the_largest_moments_within_atomic_spheres_μB": {"Mo": 0.46}}, "ground_state": {"method": "r²SCAN+U", "program": "dft", "energy_above_hull_meV_per_atom": 35, "band_gap_eV": 1.2, "magnetic_order": "antiferromagnetic"}, "notes_on_the_results": {"notes": ["HSE06 can hold up moments and open a false gap in a compound of a 4d or 5d metal that is really a metal, as many ruthenates and molybdates are."]}, "run_times": {"this_property": ["HSE06 single point with band energies, 2 runs (24 atoms, 24 k-points, bands at 4 k-points, spin-polarised): 63 to 81 s each on 16 vCPUs (AMD EPYC).", "PBEsol+U single point, 2 runs (24 atoms, 12 k-points, spin-polarised): 10 to 12 s each on 4 vCPUs.", "PBEsol+U search for the lowest filling of the orbitals (24 atoms, 12 k-points, spin-polarised, light settings): 1.9 min on 4 vCPUs (Intel Xeon).", "Together these used 48 vCPU-minutes."]}}